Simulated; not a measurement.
{"formula": "Pd5InP", "space_group": "P4/mmm", "property": "Raman spectrum", "method": {"name": "harmonic modes at Γ, from force constants by perturbation theory in r²SCAN", "program": "The DFT code, with our own scripts for the modes and their symmetries", "known_error": "In our tests on 8 metals, half of 23 measured Raman lines were met within 2.1%, but three were 13 to 15% off."}, "notes": ["The lines' areas aren't calculated.", "The k-points can move a metal's low modes far: in our tests a denser mesh raised one by half in one metal, and made a large imaginary one real in another."], "caution": "Some of these results are doubtful; see the notes after them.", "structure": {"cell": {"a": 3.948, "c": 6.962}, "sites": [["Pd", "1a", 0, 0, 0], ["Pd", "4i", 0, 0.5, 0.2988], ["In", "1c", 0.5, 0.5, 0], ["P", "1b", 0, 0, 0.5]], "relaxed_in": "r²SCAN", "starting_structure": "a calculated one from the Materials Project"}, "values": {"lines_allowed_by_symmetry": 4, "strongest_line_cm-1": null, "strongest_line_percent_of_area": null, "strongest_line_efficiency_1e-9_per_cm_per_sr": null, "total_efficiency_1e-9_per_cm_per_sr": null, "lines": [{"frequency_cm-1": 77, "symmetry": "Eg", "kinetic_energy_and_motion": "Pd 100%"}, {"frequency_cm-1": 165, "symmetry": "B1g", "kinetic_energy_and_motion": "Pd 100%"}, {"frequency_cm-1": 178, "symmetry": "A1g", "kinetic_energy_and_motion": "Pd 100%"}, {"frequency_cm-1": 193, "symmetry": "Eg", "kinetic_energy_and_motion": "Pd 100%"}], "optical_modes_by_where_symmetry_allows_them": {"Raman": "A1g + B1g + 2Eg", "infrared": "3A2u + 4Eu", "neither Raman nor infrared": "B2u"}}, "ground_state": {"method": "r²SCAN", "program": "dft", "energy_above_hull_meV_per_atom": 0, "magnetic_order": "none"}, "notes_on_the_results": {"notes": ["In r²SCAN the crystal has no gap, so any laser would be in resonance.", "A separate calculation of its harmonic spectrum, by frozen waves, found no imaginary mode at its own wavevectors."]}, "run_times": {"this_property": ["r²SCAN DFPT Γ-point phonons with their ground state (7 atoms, 810 k-points): 11 min on 16 vCPUs (Intel Xeon)."]}}